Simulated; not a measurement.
{"formula": "SrAuZnGa2", "space_group": "I-4m2", "property": "plasma frequency and Fermi velocity", "method": {"name": "r²SCAN", "program": "The DFT code and BoltzTraP2 26.3.1", "known_error": "In our tests on 28 metals, its plasma frequencies missed the measured ones by 13% in the median and were mostly too high, most of all in the magnets Fe and FeSn, at 1.7 and 2.6 times the measured."}, "notes": ["BoltzTraP2 interpolated the bands from 180 irreducible k-points. The sums over the Fermi surface are at 300 K, without spin–orbit coupling. The plasma frequency is Drude's, unscreened. All electrons are taken to have one mean free path λ, which isn't calculated. Correlations that make electrons heavier are left out."], "structure": {"cell": {"a": 4.433, "c": 10.591}, "sites": [["Sr", "2a", 0, 0, 0], ["Au", "2c", 0, 0.5, 0.25], ["Zn", "2d", 0, 0.5, 0.75], ["Ga", "4e", 0, 0, 0.3781]], "relaxed_in": "r²SCAN", "starting_structure": "a calculated one from the Alexandria database"}, "values": {"plasma_frequency_eV": 5.89, "rms_fermi_velocity_1e5_m_per_s": 8.13, "resistivity_times_mean_free_path_1e-16_ohm_m2": 12.1, "lowest_plasma_frequency_eV": 5.8, "highest_plasma_frequency_eV": 6.05, "resistivity_times_mean_free_path_along_best_axis_1e-16_ohm_m2": 11.8, "resistivity_times_mean_free_path_along_worst_axis_1e-16_ohm_m2": 12.8}, "ground_state": {"method": "r²SCAN", "program": "dft", "energy_above_hull_meV_per_atom": 33, "magnetic_order": "none"}, "notes_on_the_results": {"notes": ["The plasma frequency is 5.80 eV in the ab plane and 6.05 along c, with a root mean square of 5.89. On their own k-mesh, these sums have 0.42 states per eV and atom at the Fermi level.", "The resistivity times λ is 11.8 × 10⁻¹⁶ Ω m² in the ab plane and 12.8 along c, with a harmonic mean of 12.1."]}, "run_times": {"this_property": ["r²SCAN single point with band energies, 3 runs (5 atoms, 512 k-points): from 14 s (bands at 89 k-points) to 32 s (bands at 320 k-points) on 4 vCPUs (AMD EPYC), summing to 72 s.", "BoltzTraP2, band interpolation and Boltzmann transport, 2 runs (5 atoms, 4 bands): 10 s (180 irreducible k-points) and 12 s (89 irreducible k-points) on 4 vCPUs (AMD EPYC).", "Together these used 6.3 vCPU-minutes."]}}